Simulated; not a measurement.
{"formula": "K2TiSnCl8", "space_group": "P2/m", "property": "relaxed structure and formation energy", "method": {"name": "r²SCAN+rVV10", "program": "dft"}, "notes": ["A learned potential took the relaxation's first steps, and DFT finished it. No distortion of lower symmetry was looked for, except any that an order of spins or orbitals brings, so the crystal may be unstable against one.", "The values with spin–orbit coupling rest on a further run, with no atom moved. All the others leave it out.", "The hull is built from a list of measured and predicted phases of these elements, in the same method. Most of those were relaxed by a learned potential and then loosely by DFT, which in a few left the potential's cell as it was.", "In our tests the cohesive energies of 22 transition metals missed by 0.4 eV per atom on average, and a compound carries its elements' errors in proportion.", "A label such as Cl1 counts that element's sites, in the structure's order.", "Our list of phases has no other structure of this formula, so none was compared."], "caution": "Some of these results are doubtful; see the notes after them.", "values": {"formation_energy_eV_per_atom": -1.814, "energy_above_hull_meV_per_atom": 104, "cohesive_energy_eV_per_atom": 3.54, "band_gap_eV": 0.71, "gap_is_direct": false, "least_direct_gap_eV": 0.73, "density_g_per_cm3": 2.53, "volume_Å3_per_atom": 28.92, "magnetic_order": "none", "formation_energy_with_spin_orbit_eV_per_atom": -1.812, "band_gap_with_spin_orbit_eV": 0.7, "least_direct_gap_with_spin_orbit_eV": 0.72, "dimensions_of_bonding": 3, "is_polar": false, "nearest_neighbours_Å": {"Ti–Cl": 2.33, "Sn–Cl": 2.66, "K–Cl": 2.97}, "neighbours": {"K": "6 Cl (2 at 2.97, 2 at 3.12 and 2 at 3.14 Å) [KCl₆ octahedron, angles 77 to 103°]", "Ti": "6 Cl (2 at 2.33 and 4 at 2.37 Å) [TiCl₆ octahedron]", "Sn": "6 Cl (2 at 2.66 and 4 at 2.87 Å) [SnCl₆ octahedron, angles 70 to 110°]", "Cl1": "1 Ti at 2.33 Å and 2 K at 3.12 Å", "Cl2": "1 Sn at 2.66 Å and 2 K at 2.97 Å", "Cl3": "1 Ti at 2.37 Å, 1 Sn at 2.87 Å and 1 K at 3.14 Å"}, "shortest_distances_of_other_pairs_Å": {"K–K": 3.9}, "lowest_mixture_of_other_formulas": [{"formula": "K2TiCl6", "space_group": "Fm-3m", "share_of_atoms": 0.75, "formation_energy_eV_per_atom": -2.151, "structure_is_from": "the Materials Project"}, {"formula": "SnCl2", "space_group": "Pnma", "share_of_atoms": 0.25, "formation_energy_eV_per_atom": -1.218, "structure_is_from": "the Materials Project"}], "energy_above_that_mixture_meV_per_atom": 104}, "structure": {"cell": {"a": 5.913, "b": 8.126, "c": 7.225, "beta": 88.82}, "sites": [["K", "2i", 0, 0.2398, 0], ["Ti", "1g", 0.5, 0, 0.5], ["Sn", "1h", 0.5, 0.5, 0.5], ["Cl", "2m", 0.3048, 0, 0.2226], ["Cl", "2n", 0.2579, 0.5, 0.193], ["Cl", "4o", 0.2599, 0.2101, 0.6186]], "relaxed_in": "r²SCAN+rVV10", "before_relaxation": {"source": "a calculated one from the Alexandria database", "space_group": "P2/m", "cell": {"a": 6.537, "b": 8.345, "c": 7.065, "beta": 91.73}, "sites": [["K", "2i", 0, 0.2421, 0], ["Ti", "1g", 0.5, 0, 0.5], ["Sn", "1h", 0.5, 0.5, 0.5], ["Cl", "2m", 0.3016, 0, 0.2188], ["Cl", "2n", 0.2556, 0.5, 0.1867], ["Cl", "4o", 0.2894, 0.2063, 0.6251]]}}, "notes_on_the_results": {"notes": ["Through its 6 Cl, Ti shares edges with 2 Sn. Through its 6 Cl, Sn shares edges with 2 Ti. That count leaves out K.", "The formation energy is relative to bcc K, ω-Ti (lower in r²SCAN+rVV10 than its usual form), grey Sn and Cl₂ molecules.", "No moments survive from a start with parallel spins.", "The band gap is indirect, from the zone-boundary point k = (0.5, 0.5, 0) to the zone-boundary point k = (0, 0.5, 0). The least direct gap lies at the zone-boundary point k = (0.5, 0.5, 0). Here k is in the reciprocal axes of the conventional cell.", "At its size, the gap in r²SCAN+rVV10 is typically 20 to 40% too narrow, by our tests, and can be under half the real one."], "on_the_method": {"known_error": "On compounds with a large volume per atom in our tests, it missed measured formation enthalpies by 0.06 eV per atom and volumes by 1.7% on average. Its competing phases and elements may have used any of our builds. Put on one zero, their energies agreed within 0.13 meV per atom in nine of ten, but about one magnetic run in fifty ended in another state."}}, "run_times": {"relaxation_and_ground_state": ["The learned potential PET-MAD, first guess at the structure, which DFT may not use (12 atoms): 13 s on 4 vCPUs (Intel Xeon).", "r²SCAN+rVV10 single point, 2 runs (12 atoms, 36 k-points): 8 s and 18 s (spin-polarised) on 4 vCPUs (Intel Xeon).", "r²SCAN+rVV10 single point (12 atoms, 120 k-points): 7 s on 16 vCPUs (Intel Xeon).", "r²SCAN+rVV10 relaxation, 2 runs (12 atoms, 36 k-points): 9 s (8 steps) and 9 s (2 steps) on 16 vCPUs (Intel Xeon).", "r²SCAN+rVV10 single point with band energies, 3 runs (12 atoms, 72 k-points): from 7 s (bands at 10 k-points) to 11 s (bands at 127 k-points) on 16 vCPUs (Intel Xeon), summing to 27 s.", "r²SCAN+rVV10+SOC single point with band energies (12 atoms, 36 k-points, bands at 13 k-points): 10 s on 16 vCPUs (Intel Xeon).", "Together these used 19 vCPU-minutes."]}}